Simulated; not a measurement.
{"formula": "TaNbNiP", "space_group": "P2_1/m", "property": "optical response and colour of a metal", "method": {"name": "r²SCAN", "program": "dft", "known_error": "In our tests on 21 metals, its reflectance near 633 nm missed the measured one by 4 percentage points in the median, but by 19 to 28 in copper, TiN and AuAl₂, and in an earlier test by 38 in VN."}, "notes": ["The spectrum is that of independent particles, without local fields or spin–orbit coupling. The free electrons' damping isn't calculated, but taken as 0.1 eV. The transitions between bands are smeared by 0.1 eV, and their lifetimes, which would smooth peaks and dips, are left out.", "A reflectance is a flat surface's at normal incidence, and the colour is that of its mirror reflection in daylight. They and ε are means over polarisations. The film is free-standing and has that mean ε, and the sunlight is AM1.5G. The sphere is far smaller than the wavelength, and a value for a range is a mean over photon energy.", "The lowest plasmon is taken as the first energy at which ε₁ rises through zero with an ε₂ under 2, or under 5 if that zero is sharp. The strongest peak of energy loss can lie far higher. Over 8 eV ε₁ often grazes zero, so the plasmon can be many eV wide, and another zero could have counted. Its energy hasn't been tested against measurement."], "values": {"unscreened_plasma_energy_of_free_electrons_eV": 3.51, "least_unscreened_plasma_energy_over_polarisations_eV": 2.89, "polarisation_of_plasmon_and_onset": "in the direction in which the crystal conducts best", "lowest_plasmon_eV": 20.76, "interband_onset_eV": null, "reflectance_percent": {"450 nm": 49, "550 nm": 51, "633 nm": 53, "650 nm": 53}, "permittivity_at_633_nm": {"ε1": 5.4, "ε2": 23}, "interband_ε2": {"0.5 eV": 39, "0.75 eV": 32, "1 eV": 30, "1.25 eV": 29, "1.5 eV": 29, "2 eV": 23, "3 eV": 17, "5 eV": 12}, "colour_CIELAB": {"L*": 77, "a*": 1, "b*": 2, "C*": 2}, "sunlight_absorbed_by_an_opaque_piece_percent": 46, "daylight_through_a_10_nm_film_percent": 21, "width_of_hyperbolic_range_eV": 0.0, "absorption_of_a_small_sphere_in_water_um2_per_um3": {"400 to 700 nm": 11, "700 to 1350 nm": 4.1}, "mean_interband_ε2_from_800_to_2500_nm": 31}, "structure": {"cell": {"a": 4.994, "b": 3.494, "c": 7.003, "beta": 110.05}, "sites": [["Ta", "2e", 0.1963, 0.25, 0.4243], ["Nb", "2e", 0.1905, 0.25, 0.9255], ["Ni", "2e", 0.641, 0.25, 0.2863], ["P", "2e", 0.6395, 0.25, 0.7844]], "relaxed_in": "r²SCAN", "starting_structure": "a calculated one from the Open Quantum Materials Database"}, "ground_state": {"method": "r²SCAN", "program": "dft", "energy_above_hull_meV_per_atom": 15, "magnetic_order": "none"}, "notes_on_the_results": {"notes": ["The free electrons' plasma energy is 3.51 eV (4.0 along b, 3.5 nearly perpendicular to the bc plane and 2.9 at 6° from c). The plasmon is given for light polarised in the direction in which the crystal conducts best. That polarisation's ε₁ first rises through zero at 0.80 eV, but with an ε₂ of 27 that is too damped to count as a plasmon. The lowest zero that is sharp, or has little loss, is the plasmon at 20.76 eV.", "For light polarised in the direction in which the crystal conducts best, the ε₂ of the transitions between bands is already over 1 at 0.3 eV, the lowest energy that is looked at, so no onset is given. A clear window, in which it stays under 1 just above the plasmon, is looked for only where the plasmon lies under 5 eV.", "At 633 nm, depending on the polarisation, the reflectance runs from 51 to 56%, a contrast of 5 points.", "The absorption of a small sphere of it in water has no strong, clear peak between 0.5 and 5 eV, but rises to 40 μm² per μm³ by 5 eV. The sphere's plasmon needs ε₁ near −3.5 and a small ε₂.", "From 4.59 eV to 5.57 eV, ε₁ is negative for one polarisation and positive for another, and that is the widest of several such stretches. But to count as hyperbolic it has to be larger in size than ε₂ in both, and no such range is 0.05 eV wide. Within that stretch it comes nearest at 4.88 eV, where ε is −1.4 + 11i perpendicular to the bc plane and 1.5 + 12i along c."]}, "run_times": {"this_property": ["r²SCAN single point with independent-particle optics (8 atoms, 540 k-points, 270-point k-mesh for the optics, 116 bands, k·p interpolation between the k-points): 99 s on 4 vCPUs (AMD EPYC)."]}}